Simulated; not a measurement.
{"material": "amorphous Lu₂Si₂O₇ on GaN", "family": "amorphous insulators on GaN and silicon carbide", "design": {"channel": "GaN", "host": "Si", "guest": "Lu", "share": 0.5, "nitrogen": 0}, "what": "one cell of amorphous Lu₂Si₂O₇", "formula": "Lu20O70Si20", "method": "Quenched from the melt with the learned potential PET-MAD, which also gave the vibrations, and relaxed with its cell in r²SCAN (our DFT code). The gap with vibrations is from one snapshot, so its difference from the gap at rest is noisy. A gap is at Γ. It passes over one filled level for every 20 anions, and up to as many empty ones that are spread over fewer than ten atoms. The optical permittivity is from r²SCAN in VASP.", "check_against_measurements": {"summary": "Barriers for holes were compared with 18 photoemission values from three groups, mostly of simple oxides on GaN. A change of insulator within one group's values was 0.63 eV off, against 1.03 eV for predicting no change, but among the metal oxides alone it was hardly better than predicting no change. Barriers for electrons failed the same check (1.6 eV off, no better than no change), and oxynitrides, the interface's own dipole and the other properties are unchecked.", "properties": {"barrier for holes": {"bar": "missed, with an error in a change of 0.63 eV, where 0.5 was allowed and predicting no change gives 1.03", "least_change_taken_as_resolved": "0.65 eV"}}, "failed": {"barrier for electrons": "an error in a change of 1.63 eV, against a bar of 0.50 and 1.60 for predicting no change"}}, "known_limit": "Against 12 measured cases on GaN and SiC, ten of this method's conduction edges were within about 0.8 eV, as often high as low. MgO's was about 3 eV too low, and that of an oxide of Al and Ti 1.5 eV too high. So a change in the barrier for electrons between insulators was no better than predicting none.", "caveats": ["By our own rule, a cell is partly crystallised if its cations' strongest Bragg peak is over half a perfect crystal's. Glassy ones have 0.15 to 0.4 of it, and some lie between.", "The hybrid's gaps of these glasses can miss those of real films by about 2 eV either way. Silica's is 9.9 eV against a measured 8.9 (Afanas'ev and Stesmans, 2000), and MgO's barriers on GaN are 2.3 eV for holes and 0.1 for electrons, against a measured 1.2 and 2.8 (Supardan and colleagues, 2019)."], "quench_ps": 14.7, "partly_crystallised": false, "density_g_cm3": 5.6, "optical_permittivity_zz": 2.824, "gap_ev": {"r2scan": 4.723, "hse06": 5.959, "dielectric_dependent_pbe0": 7.74, "dielectric_dependent_pbe0_with_vibrations": 7.407}, "cations": {"Lu": {"anions_around": 6.6, "median_bond_angstrom": 2.251}, "Si": {"anions_around": 4.0, "median_bond_angstrom": 1.632}}, "largest_force_left_ev_angstrom": 0.033, "structure_from_learned_potential": {"lattice_angstrom": [[11.546, 0.0, 0.0], [0.0, 11.546, 0.0], [0.0, 0.0, 11.546]], "sites_fractional": [["O", 0.0419, 0.6998, 0.7165], ["Si", 0.7473, 0.5808, 0.292], ["O", 0.3649, 0.8216, 0.7109], ["O", 0.049, 0.4999, 0.5528], ["O", 0.8809, 0.5816, 0.3282], ["Si", 0.2499, 0.6787, 0.9984], ["Si", 0.4592, 0.289, 0.8846], ["Si", 0.9902, 0.1586, 0.6205], ["Si", 0.8908, 0.9425, 0.486], ["O", 0.1549, 0.1064, 0.8916], ["Lu", 0.2479, 0.1241, 0.4833], ["O", 0.3602, 0.2136, 0.9508], ["O", 0.7975, 0.4872, 0.9383], ["O", 0.5898, 0.3252, 0.4855], ["O", 0.0349, 0.8262, 0.9337], ["O", 0.0695, 0.6942, 0.4123], ["Lu", 0.2775, 0.375, 0.3104], ["O", 0.9507, 0.4919, 0.1101], ["O", 0.1969, 0.6868, 0.8656], ["O", 0.3182, 0.1831, 0.3133], ["Lu", 0.4145, 0.6689, 0.6059], ["Lu", 0.2302, 0.2394, 0.7865], ["Lu", 0.5261, 0.8243, 0.8202], ["O", 0.4567, 0.7669, 0.4438], ["O", 0.127, 0.0585, 0.3578], ["O", 0.048, 0.9889, 0.0812], ["O", 0.6867, 0.0081, 0.158], ["Lu", 0.9828, 0.0645, 0.9042], ["O", 0.1738, 0.3256, 0.1669], ["O", 0.7679, 0.6712, 0.5321], ["Si", 0.5827, 0.1873, 0.4861], ["Lu", 0.0328, 0.6118, 0.229], ["O", 0.6585, 0.8272, 0.9597], ["O", 0.909, 0.93, 0.3492], ["O", 0.2603, 0.7557, 0.3466], ["Si", 0.8789, 0.2197, 0.081], ["O", 0.9139, 0.0734, 0.5361], ["Lu", 0.4994, 0.1225, 0.7055], ["O", 0.2371, 0.937, 0.5478], ["O", 0.5996, 0.9156, 0.3279], ["Lu", 0.6453, 0.7916, 0.4684], ["O", 0.5524, 0.6249, 0.8242], ["O", 0.1878, 0.5379, 0.3192], ["O", 0.1579, 0.8953, 0.7646], ["Si", 0.553, 0.4522, 0.4371], ["Lu", 0.8772, 0.9777, 0.1787], ["Lu", 0.7705, 0.0252, 0.689], ["Lu", 0.6338, 0.045, 0.9609], ["O", 0.791, 0.3266, 0.0985], ["O", 0.0124, 0.5229, 0.8713], ["O", 0.174, 0.5932, 0.0765], ["Si", 0.0895, 0.3671, 0.5475], ["O", 0.9211, 0.1339, 0.7425], ["Lu", 0.116, 0.8823, 0.4041], ["Si", 0.3921, 0.8136, 0.3285], ["O", 0.1785, 0.3605, 0.6556], ["O", 0.353, 0.954, 0.3334], ["O", 0.5442, 0.5368, 0.5522], ["O", 0.5868, 0.7635, 0.6496], ["O", 0.8347, 0.8323, 0.0762], ["O", 0.3313, 0.0434, 0.7357], ["O", 0.127, 0.1352, 0.6308], ["O", 0.4512, 0.1416, 0.5193], ["Si", 0.0906, 0.8533, 0.0652], ["Lu", 0.1158, 0.1553, 0.1975], ["O", 0.996, 0.2469, 0.0075], ["O", 0.9737, 0.288, 0.5709], ["O", 0.6372, 0.138, 0.3645], ["O", 0.4712, 0.9559, 0.9523], ["O", 0.7331, 0.5449, 0.1532], ["Si", 0.8012, 0.819, 0.9401], ["O", 0.4886, 0.0807, 0.1999], ["Lu", 0.6739, 0.5996, 0.671], ["Si", 0.4383, 0.5539, 0.8663], ["O", 0.6144, 0.991, 0.7777], ["O", 0.268, 0.0517, 0.1406], ["Si", 0.6046, 0.0407, 0.27], ["O", 0.4356, 0.4458, 0.3653], ["O", 0.4153, 0.2803, 0.7491], ["O", 0.206, 0.3975, 0.874], ["O", 0.8405, 0.6983, 0.8814], ["Si", 0.0999, 0.7771, 0.8144], ["O", 0.4722, 0.4256, 0.9178], ["O", 0.9852, 0.8569, 0.5418], ["Lu", 0.6218, 0.8087, 0.1596], ["O", 0.4483, 0.7832, 0.2058], ["Si", 0.8808, 0.5632, 0.8506], ["O", 0.2294, 0.8185, 0.0398], ["O", 0.3825, 0.6378, 0.9718], ["O", 0.8222, 0.1104, 0.0094], ["O", 0.0502, 0.7927, 0.1832], ["O", 0.2543, 0.6181, 0.5374], ["Si", 0.2718, 0.9243, 0.6837], ["Lu", 0.3088, 0.0364, 0.9629], ["Si", 0.3572, 0.0666, 0.2465], ["Lu", 0.9457, 0.6538, 0.5569], ["O", 0.6916, 0.7106, 0.2955], ["Lu", 0.1015, 0.415, 0.0171], ["O", 0.7623, 0.9207, 0.5368], ["O", 0.6654, 0.4942, 0.3641], ["O", 0.9236, 0.1617, 0.2022], ["O", 0.165, 0.3087, 0.4416], ["O", 0.6561, 0.1438, 0.5993], ["Si", 0.8173, 0.4643, 0.0753], ["Lu", 0.162, 0.5248, 0.7424], ["O", 0.8339, 0.9304, 0.8557], ["O", 0.3535, 0.5549, 0.754], ["Si", 0.2002, 0.64, 0.4131], ["O", 0.8429, 0.5471, 0.7174], ["O", 0.5747, 0.206, 0.8846]]}, "structure_after_r2scan": {"lattice_angstrom": [[11.818, -0.094, -0.145], [-0.094, 11.447, -0.038], [-0.145, -0.038, 11.359]], "sites_fractional": [["O", 0.0456, 0.697, 0.7094], ["Si", 0.7478, 0.5841, 0.2929], ["O", 0.3692, 0.823, 0.7113], ["O", 0.0539, 0.4967, 0.5476], ["O", 0.8789, 0.5912, 0.3357], ["Si", 0.247, 0.679, 0.0031], ["Si", 0.4544, 0.2926, 0.8921], ["Si", 0.9929, 0.1562, 0.6152], ["Si", 0.886, 0.9379, 0.4822], ["O", 0.1535, 0.1058, 0.8917], ["Lu", 0.2507, 0.1223, 0.483], ["O", 0.3582, 0.2122, 0.9533], ["O", 0.8013, 0.4853, 0.9358], ["O", 0.5876, 0.3292, 0.4863], ["O", 0.037, 0.8194, 0.9305], ["O", 0.074, 0.6893, 0.4161], ["Lu", 0.2823, 0.3767, 0.3058], ["O", 0.9505, 0.4874, 0.1148], ["O", 0.1978, 0.6836, 0.866], ["O", 0.3259, 0.1852, 0.3152], ["Lu", 0.4196, 0.6639, 0.6139], ["Lu", 0.2303, 0.2381, 0.7843], ["Lu", 0.5294, 0.8312, 0.8223], ["O", 0.4547, 0.7659, 0.4492], ["O", 0.1323, 0.0556, 0.3542], ["O", 0.0485, 0.9878, 0.081], ["O", 0.6863, 0.0079, 0.1626], ["Lu", 0.9837, 0.0666, 0.9019], ["O", 0.1759, 0.3239, 0.1612], ["O", 0.7647, 0.6749, 0.5372], ["Si", 0.5813, 0.1904, 0.4893], ["Lu", 0.0344, 0.6101, 0.2336], ["O", 0.6647, 0.831, 0.9611], ["O", 0.9036, 0.9263, 0.3435], ["O", 0.258, 0.7583, 0.3522], ["Si", 0.8795, 0.2184, 0.0783], ["O", 0.9165, 0.0698, 0.5294], ["Lu", 0.4997, 0.1273, 0.7109], ["O", 0.2349, 0.9342, 0.5465], ["O", 0.5921, 0.9138, 0.3281], ["Lu", 0.6411, 0.7898, 0.4701], ["O", 0.5411, 0.6313, 0.828], ["O", 0.1904, 0.5366, 0.3217], ["O", 0.1673, 0.8914, 0.7679], ["Si", 0.5553, 0.4579, 0.4388], ["Lu", 0.8744, 0.9775, 0.1721], ["Lu", 0.7692, 0.0285, 0.6888], ["Lu", 0.6283, 0.0554, 0.971], ["O", 0.7919, 0.3231, 0.0973], ["O", 0.0111, 0.5294, 0.8727], ["O", 0.1699, 0.5934, 0.0795], ["Si", 0.0949, 0.3637, 0.5384], ["O", 0.924, 0.1363, 0.7374], ["Lu", 0.1077, 0.8791, 0.4014], ["Si", 0.3876, 0.8138, 0.3338], ["O", 0.1862, 0.3585, 0.6469], ["O", 0.3583, 0.9566, 0.3353], ["O", 0.5515, 0.542, 0.5576], ["O", 0.5907, 0.7712, 0.6543], ["O", 0.8522, 0.8298, 0.0645], ["O", 0.3325, 0.0448, 0.7351], ["O", 0.1264, 0.1318, 0.6291], ["O", 0.4538, 0.1414, 0.5216], ["Si", 0.0885, 0.8512, 0.0659], ["Lu", 0.1178, 0.1518, 0.1942], ["O", 0.9896, 0.2472, 0.9997], ["O", 0.9804, 0.2849, 0.5607], ["O", 0.6359, 0.1395, 0.3684], ["O", 0.4718, 0.9562, 0.9586], ["O", 0.7381, 0.5418, 0.1531], ["Si", 0.8021, 0.819, 0.9317], ["O", 0.4903, 0.0807, 0.1978], ["Lu", 0.6811, 0.6083, 0.6825], ["Si", 0.4317, 0.5571, 0.8737], ["O", 0.6179, 0.0009, 0.7859], ["O", 0.2711, 0.0525, 0.1389], ["Si", 0.6036, 0.0405, 0.2724], ["O", 0.438, 0.4548, 0.3664], ["O", 0.4133, 0.2838, 0.7528], ["O", 0.197, 0.3956, 0.8713], ["O", 0.8262, 0.6949, 0.8639], ["Si", 0.1032, 0.7735, 0.8122], ["O", 0.4658, 0.4302, 0.9299], ["O", 0.9761, 0.8492, 0.5371], ["Lu", 0.6045, 0.8074, 0.1591], ["O", 0.4393, 0.7779, 0.2095], ["Si", 0.8818, 0.5603, 0.8455], ["O", 0.2255, 0.8197, 0.0435], ["O", 0.3769, 0.6385, 0.9813], ["O", 0.8203, 0.1061, 0.0073], ["O", 0.0548, 0.7919, 0.1884], ["O", 0.2585, 0.6179, 0.5445], ["Si", 0.2747, 0.9217, 0.6831], ["Lu", 0.3069, 0.0313, 0.9589], ["Si", 0.3616, 0.0684, 0.2458], ["Lu", 0.9403, 0.6457, 0.5488], ["O", 0.6884, 0.7123, 0.2905], ["Lu", 0.0976, 0.4151, 0.0148], ["O", 0.7592, 0.9241, 0.5314], ["O", 0.6654, 0.4982, 0.3649], ["O", 0.9294, 0.1617, 0.1998], ["O", 0.1662, 0.3053, 0.4311], ["O", 0.6543, 0.15, 0.6056], ["Si", 0.8196, 0.4617, 0.0754], ["Lu", 0.1616, 0.5248, 0.7362], ["O", 0.8392, 0.9267, 0.8442], ["O", 0.3491, 0.5517, 0.7582], ["Si", 0.2027, 0.6396, 0.4185], ["O", 0.8458, 0.5363, 0.7097], ["O", 0.5696, 0.2148, 0.8961]]}, "run_times": ["r²SCAN and HSE06 on the channel's crystal in our DFT code (4 atoms): 11 s on 16 vCPUs (Intel Xeon).", "melt, quench and vibrations of the glass with PET-MAD, 6 runs (110 atoms): 1,744 to 3,877 s each on 4 vCPUs (AMD EPYC).", "r²SCAN relaxation of the glass in our DFT code, 6 runs (110 atoms): 116 to 485 s each on 16 vCPUs (AMD EPYC, Intel Xeon).", "levels of the glass in our DFT code, once with HSE06 and twice with dielectric-dependent PBE0, 6 runs (110 atoms): 393 to 853 s each on 16 vCPUs (AMD EPYC, Intel Xeon).", "melt and quench of the insulator on the channel with PET-MAD, 10 runs (287 atoms): 1,226 to 1,706 s each on 16 vCPUs (AMD EPYC).", "r²SCAN relaxation of the stack in our DFT code, 10 runs (377 atoms): 458 to 959 s each on 16 vCPUs (Intel Xeon)."]}